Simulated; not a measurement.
{"formula": "La2ZrPt3Si4", "space_group": "P-4m2", "property": "band gap", "method": {"name": "HSE06, without phonons or spin–orbit coupling", "program": "dft", "known_error": "In our tests HSE06 closed several narrow gaps, of up to 0.3 eV, and an optical one of 0.75 eV. A zero can also be false where the real crystal has a lower symmetry."}, "structure": {"cell": {"a": 4.277, "c": 10.554}, "sites": [["La", "2g", 0, 0.5, 0.265], ["Zr", "1a", 0, 0, 0], ["Pt", "1b", 0.5, 0.5, 0], ["Pt", "2g", 0, 0.5, 0.6119], ["Si", "1c", 0.5, 0.5, 0.5], ["Si", "1d", 0, 0, 0.5], ["Si", "2g", 0, 0.5, 0.8485]], "relaxed_in": "r²SCAN", "starting_structure": "a calculated one from the Alexandria database"}, "values": {"band_gap_eV": 0.0, "band_gap_with_spin_orbit_eV": null}, "ground_state": {"method": "r²SCAN", "program": "dft", "energy_above_hull_meV_per_atom": 62, "band_gap_eV": 0.0, "band_gap_with_spin_orbit_eV": 0.0, "magnetic_order": "none"}, "notes_on_the_results": {"notes": ["HSE06 with spin–orbit coupling wasn't run, since so plain a metal would have no gap with it either."]}, "run_times": {"this_property": ["HSE06 single point with band energies (10 atoms, 147 k-points, bands at 10 k-points): 40 s on 16 vCPUs (AMD EPYC)."]}}